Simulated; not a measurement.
{"formula": "BiSbTe3", "space_group": "P2/m", "property": "a dopant's or impurity's charge states, levels and formation energy", "of": {"defect": "V on Bi's site"}, "series": ["Guests on Bi's site in BiSbTe3 (P2/m)", "V on Bi's site in different crystals"], "results": {"r²SCAN+rVV10": {"method": {"name": "r²SCAN+rVV10 supercell at one k-point, searched from several starting structures in PBEsol, corrected for its size, and set against HSE06's band edges, with the energies of the states that are stable or nearly so from a larger supercell of 100 atoms at four k-points", "program": "VASP 6.6.1 for the supercells and the alignment of the band edges, and our DFT code for the host's permittivities, gap in HSE06 and competing phases, with our own scripts for the search, the relaxations and the size correction", "known_error": "As it's run here, against 45 measured levels of 3d metals on a site (19 in Si or Ge), this method was 0.21 eV off on average, or 17% of the gap (101% at worst), and mostly too high, where guessing mid-gap is 24% off. Any that it didn't find in the gap (8) count as at its edge. That missed our pass mark, since it often mistook the change from one guest to another. As it's run here, 30 levels of 3d metals were 0.19 eV from measured ones on average, or 22% of their mean depth, and mostly too high. Any that it didn't find in the gap (1) count as at its edge. For impurities of all sorts it missed our pass mark in Ge, since it lacked over a fifth of the levels and it often mistook the change from one guest to another: 29 levels were 24% of the gap off on average, and mostly too high. The tests of the method as it's run here weren't blind: the calculation, and our rules for which values count, were refined after results on those cases had been seen, though nothing was fitted to them. With earlier builds and no larger supercell, a blind test passed our mark on 28 levels of Ti to Cu, nearly all in tetrahedral semiconductors, whose depths were 0.18 eV from measured ones on average (21% of the mean depth), though both in gaps of over 3.5 eV were 0.8 eV too high. Formation energies were checked only for 8 interstitial 3d metals in Si, and were 0.43 eV (16%) from measured ones on average, and mostly too low.", "formation_energies": "They are VASP's, all lowered by 0.03 eV, which is our DFT code's difference from it on single points at a charge of −1, each with its own elements. That is because VASP's PAW files here are lighter."}, "values": {"host_band_gap_in_HSE06_eV": 0.6, "stable_charges": [0, -1], "transition_levels": [{"charges": "0/-1", "above_valence_band_eV": 0.11, "below_conduction_band_eV": 0.5}], "formation_energy_with_fermi_level_at_valence_band_top_eV": {"+1": 0.81, "0": 0.57, "-1": 0.67}, "formation_energy_with_fermi_level_in_mid_gap_eV": 0.37, "growth_for_these_energies": {"favours_the_defect": "most", "chemical_potentials_from_elements_at_0_K_eV": {"V": -1.22, "Bi": -0.34}, "in_equilibrium_with": ["elemental Sb", "solid Sb₂Te₃ from the Materials Project", "solid Bi₂Te₃ from the Materials Project", "solid VTe₂ (structure by analogy)"]}, "unpaired_electrons": {"0": 2, "-1": 3}}, "bader_charges": {"method": "Bader's partition of r²SCAN+rVV10's density in our DFT code, on VASP's structures and spins, in units of e. They are usually much smaller than formal charges.", "by_the_cell's_charge": {"0": {"guest": 1.17, "atom_that_it_replaces": 0.77, "nearest_neighbours": [{"element": "Te", "count": 6, "mean_charge": -0.57, "in_the_perfect_crystal": -0.5}]}, "−1": {"guest": 1.07, "atom_that_it_replaces": 0.77, "nearest_neighbours": [{"element": "Te", "count": 6, "mean_charge": -0.6, "in_the_perfect_crystal": -0.5}]}}}, "second_code": {"method": "Our DFT code repeated the stable states in r²SCAN+rVV10 as single points on VASP's structures and spins, with its own PAW files and its own energies of the elements. It then searched each for a lower electronic state, with the spin free and the atoms held. The structures, the band edges, any change in a larger supercell and any hydrogen-like estimate are taken from the first calculation, so those aren't checked.", "levels_above_valence_band": {"(0/−1)": {"VASP_eV": 0.11, "dft_eV": 0.1, "difference_as_percent_of_the_gap": -0.8}}, "formation_energy_from_the_elements_in_mid_gap": {"VASP_eV": -0.48, "dft_eV": -0.51, "difference_as_percent": -5.6}, "search_by_charge": {"0": "It found no state more than 0.05 eV lower.", "−1": "It found no state more than 0.05 eV lower."}}}, "HSE06": {"method": {"name": "HSE06 supercell at one k-point, with the atoms relaxed from where r²SCAN+rVV10 left them after a search in PBEsol, and corrected for its size, with r²SCAN+rVV10's changes of energy in a larger supercell of 100 atoms at four k-points", "program": "Our DFT code, after the semilocal runs in VASP 6.6.1, with our own scripts for the search, the relaxations and the size correction", "known_error": "As it's run here, against 45 measured levels of 3d metals on a site (19 in Si or Ge), this method was 0.18 eV off on average, or 16% of the gap (101% at worst), where guessing mid-gap is 24% off. Any that it didn't find in the gap (7) count as at its edge. That missed our pass mark, since it often mistook the change from one guest to another. As it's run here, 30 levels of 3d metals were 0.18 eV from measured ones on average, or 21% of their mean depth. Any that it didn't find in the gap (5) count as at its edge. For impurities of all sorts it missed our pass mark in Ge, since it lacked over a fifth of the levels and it often mistook the change from one guest to another: 30 levels were 24% of the gap off on average, and mostly too high. The tests of the method as it's run here weren't blind: the calculation, and our rules for which values count, were refined after results on those cases had been seen, though nothing was fitted to them."}, "values": {"host_band_gap_eV": 0.63, "stable_charges": [0, -1], "further_charges_may_be_stable": true, "transition_levels": [{"charges": "0/-1", "above_valence_band_eV": null, "below_conduction_band_eV": null}]}}, "DD-RSH-CAM": {"method": {"name": "DD-RSH-CAM supercell at one k-point, with the atoms relaxed from where r²SCAN+rVV10 left them after a search in PBEsol, and also from where the other hybrid did, and corrected for its size, with r²SCAN+rVV10's changes of energy in a larger supercell of 100 atoms at four k-points", "program": "Our DFT code, after the semilocal runs in VASP 6.6.1, with our own scripts for the search, the relaxations and the size correction", "known_error": "As it's run here, against 42 measured levels of 3d metals on a site (19 in Si or Ge), this method was 0.23 eV off on average, or 19% of the gap (89% at worst), where guessing mid-gap is 24% off. Any that it didn't find in the gap (7) count as at its edge. That missed our pass mark, since it often mistook the change from one guest to another. It gave no value for 3 more. As it's run here, 27 levels of 3d metals were 0.44 eV from measured ones on average, or 51% of their mean depth. We count that as a miss. Any that it didn't find in the gap (7) count as at its edge. It gave no value for 3 more, which may be the harder ones. For impurities of all sorts it missed our pass mark in Ge, since it lacked over a fifth of the levels and it often mistook the change from one guest to another: 30 levels were 23% of the gap off on average, and mostly too high. The tests of the method as it's run here weren't blind: the calculation, and our rules for which values count, were refined after results on those cases had been seen, though nothing was fitted to them."}, "values": {"host_band_gap_eV": 0.47, "stable_charges": [0, -1], "further_charges_may_be_stable": true, "transition_levels": [{"charges": "0/-1", "above_valence_band_eV": null, "below_conduction_band_eV": null}]}}}, "formation_energy_from_the_elements_in_mid_gap": {"about": "The guest comes from its element at 0 K, and any atom that it replaces returns to its own, so no compound limits their chemical potentials. The Fermi level is in the middle of HSE06's gap, and each method has its own lowest charge there. The elements have r²SCAN's structures and magnetic orders in each method, but for weak moments and moves worth under 0.05 eV, and any change that r²SCAN found in a larger supercell is added in each. Unless it's noted otherwise, the r²SCAN and rev-vdW-DF2 values are VASP's, shifted by our DFT code's difference from it on single points in r²SCAN. The HSE06 value comes from the same code and supercells as its levels, with no dispersion forces. The rev-vdW-DF2 value comes from single points in VASP on r²SCAN's structures and spins, at each charge within 0.5 eV of the lowest in r²SCAN. HSE06's and rev-vdW-DF2's formation energies haven't been checked against measurements.", "r²SCAN+rVV10": {"program": "VASP, shifted towards our DFT code", "charge": -1, "energy_eV": -0.51}, "HSE06": {"no_value": "It isn't settled in this method."}, "rev-vdW-DF2": {"program": "VASP, shifted towards our DFT code", "charge": -1, "energy_eV": 0.3}, "agreement": {"on_the_sign": "they disagree", "spread_eV": 0.81, "spread_as_percent_of_the_mean_size": 200}}, "explaining_quantities": {"about": "These are for the first supercell, and the charges that came out stable, except those whose energy is only an estimate. Each functional relaxes from the last one's structure, and stops once it's predicted to gain under 8 meV more (16 in r²SCAN, after its first step), so distances may be a few hundredths of an Å off its own minimum, or still the last one's. One k-point can split bonds that should be equal, by as much as 6% for a soft centre in a narrow gap, and so a splitting of that size doesn't show a real distortion. A guest's move off its site may be false too. Orbitals are Kohn–Sham ones at the supercell's one k-point, which misses the band edges, and count from that functional's own valence-band top with no correction for the cell's charge, so they aren't transition levels. The nearest atoms needn't all be bonded.", "host_band_edges_on_r²SCAN+rVV10's_structure_with_the_mean_potentials_aligned": {"r²SCAN+rVV10": {"valence_band_top_eV": 0.0, "conduction_band_bottom_eV": 0.44}, "HSE06": {"valence_band_top_eV": -0.16, "conduction_band_bottom_eV": 0.44}}, "host_static_permittivity_in_r²SCAN_principal_values": [27.1, 157.0, 159.9], "r²SCAN+rVV10": {"moments_and_shares": "within VASP's atomic spheres", "nearest_atoms_of_the_replaced_atom_Å": {"Te": [3.05, 3.06, 3.09, 3.22, 3.22, 3.24]}, "by_charge": {"0": {"nearest_atoms_Å": {"Te": [2.81, 2.81, 2.83, 2.91, 2.91, 2.92]}, "guest_off_its_site_Å": 0.22, "largest_move_of_a_host_atom_Å": 0.39, "the_cell's_moment_μB": 2, "moment_on_the_guest_μB": 2.26, "highest_filled_orbital": {"eV": -0.27, "percent_on_the_guest": 1}, "lowest_empty_orbital": {"eV": 0.07, "percent_on_the_guest": 52}}, "-1": {"nearest_atoms_Å": {"Te": [2.84, 2.85, 2.85, 2.93, 2.93, 2.96]}, "guest_off_its_site_Å": 0.23, "largest_move_of_a_host_atom_Å": 0.37, "the_cell's_moment_μB": 3, "moment_on_the_guest_μB": 2.55, "highest_filled_orbital": {"eV": 0.01, "percent_on_the_guest": 52}, "lowest_empty_orbital": {"eV": 0.68, "percent_on_the_guest": 2}}}}, "HSE06": {"moments_and_shares": "Hirshfeld's and Voronoi's, in our DFT code", "nearest_atoms_of_the_replaced_atom_Å": {"Te": [3.04, 3.06, 3.08, 3.21, 3.21, 3.23]}, "by_charge": {"-1": {"is_settled": false, "nearest_atoms_Å": {"Te": [2.88, 2.89, 2.89, 2.93, 2.94, 2.96]}, "guest_off_its_site_Å": 0.24, "largest_move_of_a_host_atom_Å": 0.33, "the_cell's_moment_μB": 3, "moment_on_the_guest_μB": 2.79, "highest_filled_orbital": {"eV": -0.15, "percent_on_the_guest": 8}, "lowest_empty_orbital": {"eV": 0.96, "percent_on_the_guest": 1}}}}, "DD-RSH-CAM": {"moments_and_shares": "Hirshfeld's and Voronoi's, in our DFT code", "nearest_atoms_of_the_replaced_atom_Å": {"Te": [3.05, 3.06, 3.09, 3.22, 3.22, 3.24]}, "by_charge": {"-1": {"is_settled": false, "nearest_atoms_Å": {"Te": [2.92, 2.93, 2.93, 2.97, 2.97, 2.99]}, "guest_off_its_site_Å": 0.24, "largest_move_of_a_host_atom_Å": 0.29, "the_cell's_moment_μB": 3, "moment_on_the_guest_μB": 2.84, "highest_filled_orbital": {"eV": -0.22, "percent_on_the_guest": 2}, "lowest_empty_orbital": {"eV": 0.78, "percent_on_the_guest": 1}}}}}, "structure": {"host": {"relaxed_in": "r²SCAN+rVV10", "relaxed_by": "our DFT code", "cell": {"a": 7.526, "b": 4.339, "c": 10.692, "beta": 103.61}, "sites": [["Bi", "2m", 0.3967, 0, 0.1951], ["Sb", "2n", 0.1013, 0.5, 0.8084], ["Te", "1a", 0, 0, 0], ["Te", "1e", 0.5, 0.5, 0], ["Te", "2m", 0.2064, 0, 0.646], ["Te", "2n", 0.2771, 0.5, 0.3604]], "starting_structure": "an ordered model of a disordered alloy, made by putting other elements into a structure from the Materials Project or the Crystallography Open Database and relaxing it with the learned potential PET-OMat"}, "defect_in_r²SCAN+rVV10": {"supercell_vectors_Å": [[-7.526, 8.678, 0.004], [5.016, 4.339, 10.388], [2.51, 8.678, -10.393]], "the_16_nearest_atoms_from_the_guest_by_charge_Å": {"0": [["Te", 2.29, -0.01, 1.62], ["Te", -1.19, -1.92, 1.68], ["Te", -1.16, 1.94, 1.7], ["Te", 1.17, 2.04, -1.72], ["Te", 1.15, -2.03, -1.74], ["Te", -2.36, 0.0, -1.72], ["Sb", -3.7, 2.15, 0.17], ["Bi", 0.0, -4.29, 0.21], ["Sb", 3.71, -2.17, 0.17], ["Sb", -3.74, -2.13, 0.17], ["Sb", 3.73, 2.19, 0.18], ["Bi", -0.02, 4.32, 0.22], ["Sb", -1.29, 2.18, -3.8], ["Sb", -1.28, -2.18, -3.82], ["Bi", 2.5, 0.0, -3.85], ["Te", -4.93, 0.0, 1.88]], "-1": [["Te", 2.31, -0.02, 1.65], ["Te", -1.18, -1.95, 1.71], ["Te", -1.16, 1.95, 1.73], ["Te", 1.18, 2.05, -1.73], ["Te", 1.16, -2.06, -1.74], ["Te", -2.39, -0.01, -1.73], ["Sb", -3.69, 2.15, 0.19], ["Sb", -3.7, -2.14, 0.2], ["Sb", 3.71, -2.16, 0.18], ["Sb", 3.72, 2.14, 0.18], ["Bi", 0.0, -4.29, 0.23], ["Bi", -0.04, 4.31, 0.23], ["Sb", -1.29, 2.17, -3.78], ["Bi", 2.5, -0.01, -3.83], ["Sb", -1.27, -2.18, -3.81], ["Te", -4.92, -0.02, 1.88]]}}}, "notes": {"on all the methods": ["Charges from +2 to −2 were calculated, in a supercell of 50 atoms whose images lie 11.5 Å apart. There, at one mean-value k-point, away from Γ, VASP relaxed 59 defect structures with PBEsol, and then, with r²SCAN+rVV10, the best at each charge that the defect held. A relaxation stops, often at its first step in the second functional, once it is predicted to gain under 4 meV more in the first or 8 meV in the second (16 after its first step), and that gain is counted. One that runs out of steps may have up to 50 meV left. The size correction (after Kumagai and Oba) uses a static permittivity of 27 to 160 by axis. Across a direct gap of only 0.47 eV that permittivity may be too large, and so the correction too small. It may also be unconverged. Of the structures in PBEsol, 20 began from random distortions, at charges of +1, 0 and −1. Where PBEsol left other forms near the best there, the lowest few were relaxed in r²SCAN+rVV10 too. That stage found no clearly lower state that is counted.", "Only the nearest neighbours are listed, so longer bonds may be left out.", "Every value leaves out spin–orbit coupling, which in r²SCAN+rVV10 narrows the host's gap by 0.35 eV (78%).", "The host was relaxed with its symmetry kept. On a coarser k-mesh that both codes took, VASP's gap with the supercell's PAW files differs from our DFT code's in HSE06 by −0.069 eV (−11.4%), and in DD-RSH-CAM by −0.055 eV (−11.9%). The conduction-band bottom is set by our DFT code's gap, so depths below it from VASP's cells would change by as much against VASP's own.", "DD-RSH-CAM's share of exact exchange comes from the electronic permittivity in r²SCAN, and wasn't made self-consistent. Fitted to the screening in the random-phase approximation on r²SCAN's bands, its inverse range is 1.17 Å⁻¹.", "Spin–orbit coupling closes the host's gap in r²SCAN, or nearly does, and may invert its bands, so that gap's change may understate how far the edges move.", "The search can still miss a lower structure. In 91 settled defects of a random sample, twelve further random starting structures at each charge that they held lowered the least energy at some Fermi level by over 0.1 eV in 11, in r²SCAN's first supercell. The median of those falls was 0.4 eV (17% of the gap), and the largest 1.9 eV. Counting unstable charges too, 27 of 424 states fell by over 0.1 eV. This record's values include no such further random structures.", "To scale any error here, 0.1 eV is 17% of this crystal's gap in HSE06. The tests and other runs of ours that the methods' notes cite mostly used earlier builds of the programs."], "on r²SCAN+rVV10": ["Aligned by the mean electrostatic potential, HSE06's valence-band top lies 0.16 eV below r²SCAN+rVV10's, and its conduction-band bottom 0.01 eV above r²SCAN+rVV10's, whose gap is 0.44 eV with the supercell's settings. Unless it is said below, a deep level stays put while those edges move, so its depth changes by that edge's shift.", "With r²SCAN+rVV10, VASP also relaxed the states that are stable or nearly so in a larger supercell, of 100 atoms whose images lie 15.1 Å apart, and corrected them likewise. That changed their energies by +0.13 eV at +1, +0.10 eV at 0 and +0.02 eV at −1. In that cell they and the perfect crystal were last relaxed with four k-points in place of one, which by itself changed their energies by up to 0.03 eV, except that a state with a trapped or a widely spread carrier kept one, and takes that change from a state without it. The results include those changes, while the structures are the first cell's. Any other charge takes the change of the nearest one that was repeated. Counting from the valence-band top, the first cell alone gave (0/−1) at 0.19 eV.", "Where one more hole or electron leaves the structure and the other spins much as they were, the number of such carriers that are taken to move with their band edge grows by at most one, and beyond the stable charges it doesn't fall. ", "No positive state was found to be stable in the gap (though the crossing (+1/0) lies only 0.25 eV inside the valence band).", "At a charge of 0, with two unpaired electrons and 79% of the atoms' spin on one V, it has 6 Te at 2.81 to 2.92 Å, where Bi had 6 Te at 3.06 to 3.23 Å. At a charge of −1, with three unpaired electrons and 86% of the atoms' spin on one V, it has 6 Te at 2.84 to 2.96 Å, where Bi had 6 Te at 3.06 to 3.23 Å.", "These energies put the crystal 2 meV per atom above its competing phases of other formulas, which is within the functional's error, so it is taken as level with them, which narrows the chemical potentials' range or fixes them.", "Where V has a partly filled d or f shell, its levels are less sure, since r²SCAN misplaces such a shell.", "No formation energy is given at a charge of −2, where the spin that lay lowest in PBEsol had some of its charge in a band, so that the one that was kept may be an excited state.", "At a charge of +2 and +1, where it isn't stable, the last carriers may be the band's own, which only so small a cell holds near the defect.", "The chemical potentials rest on energies at 0 K in r²SCAN+rVV10, by our DFT code, of the elements, the host and any competing phases, each relaxed within its symmetry and searched for lower magnetic states in small cells. Those phases were picked from lists of known and predicted crystals by earlier calculations and learned potentials' estimates, so one may have been missed. Unmeasured cells that seem to be only the host with a little of the guest weren't counted."], "on HSE06": ["Our DFT code then relaxed the perfect cell and six of the defect's structures in HSE06, on the same lattice but without dispersion forces. The perfect cell's atoms moved by up to 0.05 Å, which gained 0.05 eV, and the defect's structures were given the same moves beforehand. The valence-band top and the gap of 0.63 eV are HSE06's by our DFT code for the crystal's own cell, whose atoms were relaxed likewise, but on a k-mesh and with its symmetry kept. That widened the gap by 0.03 eV.", "At each structure's end our DFT code searched for a lower electronic state, with the net spin free. The atoms were held in that search, so it can miss a state that is lower only once they have moved. At a charge of +2 it found a state 0.61 eV lower, with a net moment of 2.0 μB, which isn't counted, since a carrier is in a band or a wide orbital there, which gains too much by exchange with itself in so small a cell. At a charge of −2 it found a state 1.83 eV lower, with a net moment of 4.0 μB, which isn't counted, since a carrier is in a band or a wide orbital there, which gains too much by exchange with itself in so small a cell.", "With r²SCAN+rVV10, VASP also relaxed the states that are stable or nearly so in a larger supercell, of 100 atoms whose images lie 15.1 Å apart, and corrected them likewise. That changed their energies by +0.13 eV at +1, +0.10 eV at 0 and +0.02 eV at −1. In that cell they and the perfect crystal were last relaxed with four k-points in place of one, which by itself changed their energies by up to 0.03 eV, except that a state with a trapped or a widely spread carrier kept one, and takes that change from a state without it. HSE06 wasn't run in that cell, and its energies at those charges are given the same changes. Any other charge takes the change of the nearest one that was repeated.", "As the Fermi level rises through the gap, the defect's charge goes from 0 to −1. (0/−1) isn't settled: at a charge of 0, a further hole may well be held like the one before it, but this method can't show by how much. It isn't known whether the defect can turn positive.", "Counting from the valence-band top, the study from r²SCAN+rVV10's energies, in HSE06's gap of 0.60 eV on r²SCAN's structure, has (0/−1) at 0.11 eV.", "At a charge of −1, with three unpaired electrons and 91% of the atoms' spin on one V, it has 6 Te at 2.88 to 2.96 Å, where Bi had 6 Te at 3.06 to 3.22 Å.", "In HSE06 some of the charge is in a band at a charge of +1, so that state is left out.", "The defect's own relaxation in HSE06 gained 0.04 eV at +2, 0.03 eV at 0, 0.03 eV at −1 and 0.10 eV at −2.", "Where V has a partly filled d or f shell, its levels are less sure, since its starting structures and spins come from semilocal functionals, and a hybrid too can misplace such a shell.", "These further numbers aren't settled. By HSE06's own states, at +2, +1, 0, −1 and −2, (0/−1) lies 0.11 eV inside the valence band."], "on DD-RSH-CAM": ["Our DFT code then relaxed the perfect cell and seven of the defect's structures in DD-RSH-CAM, on the same lattice but without dispersion forces. The perfect cell's atoms moved by up to 0.02 Å, which gained 0.00 eV, and the defect's structures were given the same moves beforehand. The valence-band top and the gap of 0.47 eV are DD-RSH-CAM's by our DFT code for the crystal's own cell, whose atoms were relaxed likewise, but on a k-mesh and with its symmetry kept. That widened the gap by 0.01 eV. DD-RSH-CAM's share of exact exchange falls from 100% at short range to 3% at long range, which is the inverse of the crystal's electronic permittivity, and is half way between at 0.4 Å.", "At each structure's end our DFT code searched for a lower electronic state, with the net spin free. The atoms were held in that search, so it can miss a state that is lower only once they have moved. For the states that count it found none more than 0.03 eV lower.", "At a charge of 0 the defect was also relaxed from the structure and spin that it has in HSE06, which gave no clearly lower state that it holds tightly.", "With r²SCAN+rVV10, VASP also relaxed the states that are stable or nearly so in a larger supercell, of 100 atoms whose images lie 15.1 Å apart, and corrected them likewise. That changed their energies by +0.13 eV at +1, +0.10 eV at 0 and +0.02 eV at −1. In that cell they and the perfect crystal were last relaxed with four k-points in place of one, which by itself changed their energies by up to 0.03 eV, except that a state with a trapped or a widely spread carrier kept one, and takes that change from a state without it. DD-RSH-CAM wasn't run in that cell, and its energies at those charges are given the same changes. Any other charge takes the change of the nearest one that was repeated.", "As the Fermi level rises through the gap, the defect's charge goes from 0 to −1. (0/−1) isn't settled: at a charge of 0, a further hole may well be held like the one before it, but this method can't show by how much. It isn't known whether the defect can turn positive.", "Counting from the valence-band top, the study from r²SCAN+rVV10's energies, in HSE06's gap of 0.6 eV, has (0/−1) at 0.11 eV. That puts (0/−1) 0.50 eV below HSE06's conduction-band bottom.", "At a charge of −1, with three unpaired electrons and 93% of the atoms' spin on one V, it has 6 Te at 2.92 to 2.99 Å, where Bi had 6 Te at 3.06 to 3.23 Å.", "In DD-RSH-CAM some of the charge is in a band at a charge of +2, +1, 0 and −2, so those are left out.", "The defect's own relaxation in DD-RSH-CAM gained 0.05 eV at −1.", "Where V has a partly filled d or f shell, its levels are less sure, since its starting structures and spins come from semilocal functionals, and a hybrid too can misplace such a shell.", "These further numbers aren't settled. A state at a charge of 0 isn't counted, since some of the charge is in a band. If it is counted, then by DD-RSH-CAM's own states, at +2, +1, 0, −1 and −2, (0/−1) lies 0.22 eV inside the valence band. The energy of so spread a hole depends on the cell. At its one k-point, the perfect crystal's highest filled level lies 0.23 eV below the valence-band top, and the hole gains up to 0.06 eV by exchange with itself."]}, "run_times": ["HSE06 single point, with a search for lower states, in our DFT code (50 atoms): 285 s on 8 vCPUs (AMD EPYC).", "HSE06 relaxation, with a search for lower states, in our DFT code, 7 runs (50 atoms): 371 to 3,034 s each on 8 vCPUs (AMD EPYC, Intel Xeon).", "HSE06 band edges of the host in our DFT code, 2 runs (10 atoms): 15 to 25 s each on 16 vCPUs (Intel Xeon).", "HSE06 relaxation of the host's own cell in our DFT code (10 atoms): 47 s on 8 vCPUs (AMD EPYC).", "DD-RSH-CAM single point, with a search for lower states, in our DFT code (50 atoms): 1,523 s on 8 vCPUs (Intel Xeon).", "DD-RSH-CAM relaxation, with a search for lower states, in our DFT code, 8 runs (50 atoms): 1,037 to 2,919 s each on 8 vCPUs (AMD EPYC, Intel Xeon).", "DD-RSH-CAM band edges of the host in our DFT code, 2 runs (10 atoms): 16 to 29 s each on 16 vCPUs (Intel Xeon).", "DD-RSH-CAM relaxation of the host's own cell in our DFT code (10 atoms): 58 s on 8 vCPUs (AMD EPYC).", "HSE06 single point of a reference in our DFT code, 2 runs (1 to 2 atoms): 14 to 48 s each on 8 vCPUs (AMD EPYC, Intel Xeon).", "r²SCAN+rVV10 single point, with a search for lower states, in our DFT code, 3 runs (50 atoms): 57 to 92 s each on 8 vCPUs (AMD EPYC).", "r²SCAN+rVV10 single point of a reference in our DFT code, 2 runs (1 to 2 atoms): 3 to 4 s each on 8 vCPUs (AMD EPYC)."]}